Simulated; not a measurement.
{"formula": "NbPdPt2", "space_group": "Pmmn", "property": "optical response and colour of a metal", "method": {"name": "r²SCAN", "program": "dft", "known_error": "In our tests on 21 metals, its reflectance near 633 nm missed the measured one by 4 percentage points in the median, but by 19 to 28 in copper, TiN and AuAl₂, and in an earlier test by 38 in VN."}, "notes": ["The spectrum is that of independent particles, without local fields or spin–orbit coupling. The free electrons' damping isn't calculated, but taken as 0.1 eV. The transitions between bands are smeared by 0.1 eV, and their lifetimes, which would smooth peaks and dips, are left out.", "A reflectance is a flat surface's at normal incidence, and the colour is that of its mirror reflection in daylight. They and ε are means over polarisations. The film is free-standing and has that mean ε, and the sunlight is AM1.5G. The sphere is far smaller than the wavelength, and a value for a range is a mean over photon energy.", "The lowest plasmon is taken as the first energy at which ε₁ rises through zero with an ε₂ under 2, or under 5 if that zero is sharp."], "structure": {"origin_choice": 2, "cell": {"a": 4.575, "b": 5.555, "c": 4.877}, "sites": [["Nb", "2a", 0.25, 0.25, 0.1623], ["Pd", "2b", 0.25, 0.75, 0.167], ["Pt", "4e", 0.25, 0.0005, 0.6719]], "relaxed_in": "r²SCAN", "starting_structure": "a guess, made by putting other elements into another crystal's structure, and relaxing or resizing it with learned potentials"}, "values": {"unscreened_plasma_energy_of_free_electrons_eV": 4.13, "least_unscreened_plasma_energy_over_polarisations_eV": 3.0, "polarisation_of_plasmon_and_onset": "along a", "lowest_plasmon_eV": null, "interband_onset_eV": null, "reflectance_percent": {"450 nm": 57, "550 nm": 57, "633 nm": 57, "650 nm": 57}, "permittivity_at_633_nm": {"ε1": 12, "ε2": 31}, "interband_ε2": {"0.5 eV": 37, "0.75 eV": 25, "1 eV": 29, "1.25 eV": 32, "1.5 eV": 29, "2 eV": 30, "3 eV": 30, "5 eV": 9.5}, "colour_CIELAB": {"L*": 80, "a*": -1, "b*": 0, "C*": 1}, "sunlight_absorbed_by_an_opaque_piece_percent": 42, "daylight_through_a_10_nm_film_percent": 13, "width_of_hyperbolic_range_eV": 0.0, "absorption_of_a_small_sphere_in_water_um2_per_um3": {"400 to 700 nm": 7.6, "700 to 1350 nm": 3.3}, "mean_interband_ε2_from_800_to_2500_nm": 30}, "ground_state": {"method": "r²SCAN", "program": "dft", "energy_above_hull_meV_per_atom": 0, "magnetic_order": "none"}, "notes_on_the_results": {"notes": ["The free electrons' plasma energy is 4.13 eV (4.8 along a, 4.4 along b and 3.0 along c). The plasmon is given for light polarised along a, where the crystal conducts best. That polarisation's ε₁ first rises through zero at 0.83 eV, but with an ε₂ of 29 that is too damped to count as a plasmon. That polarisation has no plasmon up to 24 eV.", "Up to 8 eV, the mean ε₂ of the transitions between bands has a local peak of 32 at 1.8 eV. For light polarised along a, the ε₂ of the transitions between bands is already over 1 at 0.3 eV, the lowest energy that is looked at, so no onset is given.", "The absorption of a small sphere of it in water has no strong, clear peak between 0.5 and 5 eV, but rises to 49 μm² per μm³ by 5 eV. The sphere's plasmon needs ε₁ near −3.5 and a small ε₂.", "From 0.42 eV to 0.82 eV, ε₁ is negative for one polarisation and positive for another, and that is the widest of several such stretches. But to count as hyperbolic it has to be larger in size than ε₂ in both, and no such range is 0.05 eV wide. Within that stretch it comes nearest at 0.74 eV, where ε is −11 + 31i along a, 9.7 + 26i along b and 12 + 32i along c."]}, "run_times": {"this_property": ["r²SCAN single point with independent-particle optics (8 atoms, 490 k-points, 78 empty bands, k·p interpolation between the k-points): 46 min on 4 vCPUs (AMD EPYC)."]}}